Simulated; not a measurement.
{"material": "amorphous SiO₂/largely crystalline HfO₂ with an oxide layer of 50% Al and 50% Tm", "family": "dipole layers between amorphous silica and largely crystalline hafnia", "design": {"dopant": "Tm", "codopant": "Al", "share": 50}, "added_cations_1e14_per_cm2": {"Al": 3.63, "Tm": 3.63}, "method": "Learned potentials made this structure. NEP89 quenched the two films, and PET-MAD relaxed them, and then, with every mass set to 25 u, melted the middle of the stack at 5000 K, held it at 3200 K for 4.5 ps, cooled it to 1400 K in 9 ps and then to 100 K, and relaxed it. r²SCAN in our DFT code at 500 eV (PAW, Γ point, dipole correction) then relaxed it for up to 12 steps, towards 0.12 eV/Å. Atoms tagged 0 stayed where the potentials put them, and those tagged 2 moved as one body. The undoped stacks' and crystalline oxides' values were calculated beforehand in our DFT code, with the same PAW files. A threshold shift is the vacuum step of a blank, which is the same stack with a layer of HfO₂, less this stack's. The learned potential is poor for open 4f shells, so it melted Lu in place of Tm, and only the DFT relaxation tells the two apart. There Tm is trivalent, with its 4f electrons held in the core, so their levels are left out of the gap.", "check_against_measurements": "This method missed its check: for six elements, differences between mean shifts were 0.32 V off, where 0.25 was allowed and predicting no change gives 0.44. That supports a large change's direction, and not its size. The other quantities are unchecked. Measured with Al alone, in other stacks: +40 mV for each 10¹⁴/cm² (Suarez-Segovia et al., IEEE Electron Device Letters), and +0.12 V for 0.56 nm of its oxide (Zheng et al., IEEE Transactions on Electron Devices, 2022). No measured shift was compared for Tm.", "limits": "There is no silicon channel, gate metal or fixed charge, and the layer was put at the interface by hand. The potentials have no explicit long-range electrostatics. PET-MAD's energies favour large dipoles more than r²SCAN's do, so it probably exaggerates differences between layers. The slab's free faces can set its gap. The melt's height is fixed by an assumed volume for each oxide, which the added thickness mostly repeats.", "note": "This is one small glass. Its step scatters from glass to glass by 0.6 to 1.2 V, depending on the layer, so only the mean of many is a prediction. A state's shares are as our DFT code divides it among the atoms, and another division would give other shares.", "caution": "Some of these results are doubtful; see the notes after them.", "zero_of_the_shifts": "The blank only adds HfO₂ to HfO₂, which should shift nothing, yet its vacuum step lies 0.26 ± 0.05 V from that of the stack with no layer, for an unknown cause. So the zero of these shifts is unsure by about that much, and those from the blank were mostly more negative than the measured ones. This layer's mean shift is negative from the blank and positive from the stack with no layer, so the calculation doesn't show which way it moves a threshold.", "threshold_shift_of_all_cells_V": {"mean": -0.088, "standard_error": 0.086, "cells": 127, "mean_from_the_stack_with_no_layer": 0.173}, "r2SCAN": {"vacuum_step_hafnia_less_silica_eV": -1.096, "slab_gap_eV": 4.104, "highest_filled_state_shares": {"O": 0.95, "Si": 0.0, "Hf": 0.05, "Al": 0.0, "Tm": 0.0}, "lowest_empty_state_shares": {"O": 0.5, "Si": 0.0, "Hf": 0.48, "Al": 0.01, "Tm": 0.0}, "threshold_shift_V": -0.527, "largest_force_left_eV_per_angstrom": 0.106, "dopants": {"Al": {"effective_coordination_number": 3.87, "oxygen_bond_angstrom": 1.761, "share_of_its_oxygens_on_Si": 0.36, "share_of_its_oxygens_on_Hf": 0.64}, "Tm": {"effective_coordination_number": 5.38, "oxygen_bond_angstrom": 2.231, "share_of_its_oxygens_on_Si": 0.4, "share_of_its_oxygens_on_Hf": 0.65}}, "Si_O_Si_bridges": 44, "oxygens_on_one_Si": 9, "O_O_bonds": 0}, "structure_from_the_learned_potentials": {"cell_angstrom": [10.5, 10.5, 29.0], "elements": "O Si O Si O O O Si Si Si Si O O O O O O O Si O O O O O O O O Si Si O O O Si Si Si Si O O O O O Si O Si Si O O Si O O O Si Si Si O O Si O O O O O O O O O O Si Si O O Si O O O O Hf O Hf O Hf O O O O O O O Hf O O O O Hf O Hf Hf Hf Hf Hf O O O O O O O O Hf Hf O O O O O O O O Hf Hf O O Hf O Hf O O Hf O Hf O Hf O O Hf O Hf O Hf Hf O Hf O O O Al O O O O Tm O O Al Al O O Tm Al O O O Tm Tm", "tags": "11100011011101111000110011011101001011001111000111100000000100000100000112211211111112122112122122112222121111211122211212222222211211212212112211111111111111111111", "positions_angstrom": [[9.291, 7.731, 12.247], [4.214, 2.871, 11.875], [5.551, 4.001, 11.835], [8.991, 2.382, 6.524], [5.299, 9.043, 7.423], [9.316, 6.219, 5.438], [1.157, 8.82, 12.284], [8.735, 1.178, 12.001], [4.609, 7.704, 8.006], [0.764, 5.256, 10.436], [6.856, 3.972, 10.83], [2.183, 0.244, 10.897], [9.418, 9.768, 7.785], [9.665, 10.341, 12.108], [7.162, 5.359, 10.019], [0.221, 4.711, 11.886], [4.065, 5.272, 9.899], [3.86, 3.095, 8.311], [1.38, 1.75, 6.883], [6.755, 5.609, 5.43], [3.039, 3.79, 12.468], [4.279, 7.746, 9.607], [10.026, 8.776, 5.437], [5.055, 3.831, 6.171], [8.155, 3.704, 11.746], [6.507, 2.765, 9.815], [8.08, 2.36, 7.877], [3.508, 6.668, 10.584], [10.182, 8.916, 11.62], [9.938, 7.201, 14.833], [10.437, 7.407, 7.635], [7.495, 1.008, 12.963], [5.292, 5.45, 6.104], [2.692, 6.386, 6.455], [2.828, 1.122, 9.639], [8.342, 5.941, 9.063], [4.014, 6.936, 12.082], [9.849, 5.652, 9.698], [0.071, 2.704, 6.796], [8.96, 0.892, 5.819], [1.704, 4.173, 9.658], [2.057, 10.17, 12.402], [1.621, 0.717, 13.599], [8.816, 7.034, 13.599], [9.948, 10.167, 6.287], [8.339, 5.241, 7.623], [8.464, 3.611, 5.605], [7.459, 1.609, 9.171], [8.53, 5.477, 13.276], [7.382, 7.542, 14.135], [4.715, 1.656, 12.747], [4.161, 2.634, 6.789], [5.199, 0.071, 7.938], [8.218, 5.172, 6.004], [0.951, 0.298, 6.284], [2.693, 2.35, 6.117], [10.4, 7.28, 6.004], [2.547, 5.174, 7.548], [3.906, 0.121, 8.916], [10.286, 8.759, 10.03], [8.208, 7.57, 8.904], [5.4, 6.366, 7.471], [3.919, 6.022, 5.42], [6.625, 0.3, 8.645], [1.715, 1.569, 8.446], [3.582, 2.287, 10.495], [4.995, 1.237, 6.812], [9.597, 8.398, 8.635], [3.162, 4.442, 8.875], [3.12, 7.67, 7.349], [1.366, 6.71, 5.603], [9.495, 4.033, 12.76], [2.325, 6.443, 16.654], [1.779, 9.712, 23.575], [1.78, 6.214, 23.58], [0.212, 2.548, 19.979], [0.137, 4.305, 19.017], [1.777, 2.712, 23.576], [8.131, 0.157, 16.86], [0.325, 6.117, 19.82], [5.216, 1.08, 18.989], [0.052, 5.403, 17.272], [0.393, 8.511, 17.353], [5.358, 6.182, 19.917], [8.488, 2.01, 16.153], [4.184, 4.464, 21.566], [5.854, 2.168, 17.25], [9.433, 4.47, 21.565], [2.93, 7.963, 23.151], [9.938, 0.365, 18.308], [5.076, 7.728, 17.458], [9.437, 7.962, 21.566], [2.997, 6.381, 19.329], [2.926, 0.963, 23.148], [6.705, 0.965, 21.763], [0.765, 5.484, 15.419], [0.344, 9.712, 22.046], [5.594, 6.214, 22.05], [4.371, 7.942, 19.421], [1.384, 7.084, 18.355], [9.43, 0.969, 21.563], [1.459, 4.464, 21.761], [9.47, 9.716, 23.514], [9.468, 2.717, 23.516], [8.701, 3.37, 18.486], [9.472, 6.214, 23.522], [10.119, 4.049, 14.38], [4.528, 4.45, 17.563], [6.419, 8.11, 15.891], [3.957, 4.6, 19.507], [6.709, 4.466, 21.76], [2.178, 6.305, 13.999], [7.332, 0.677, 18.718], [5.302, 9.708, 19.843], [4.18, 0.964, 21.566], [7.031, 6.214, 23.579], [4.221, 9.715, 23.524], [2.133, 3.92, 18.721], [9.016, 1.559, 19.508], [8.176, 0.965, 23.148], [3.373, 0.946, 18.204], [4.221, 6.212, 23.519], [8.18, 7.963, 23.15], [1.464, 7.964, 21.76], [2.926, 4.462, 23.15], [7.028, 2.716, 23.577], [6.711, 7.963, 21.762], [5.59, 2.715, 22.05], [7.03, 9.713, 23.576], [1.611, 10.329, 17.607], [1.276, 1.586, 16.544], [5.592, 9.713, 22.051], [2.475, 8.804, 18.865], [2.381, 9.624, 15.99], [0.341, 2.714, 22.047], [9.684, 10.224, 15.512], [8.178, 4.465, 23.149], [1.455, 0.963, 21.759], [4.31, 6.058, 16.404], [0.343, 6.215, 22.05], [5.216, 2.833, 19.889], [7.191, 3.474, 16.813], [4.186, 7.97, 21.569], [4.218, 2.714, 23.518], [4.687, 7.529, 14.811], [9.793, 8.544, 16.026], [6.521, 5.846, 16.114], [2.056, 3.964, 15.292], [3.295, 9.46, 13.326], [6.481, 10.149, 15.755], [6.364, 5.311, 14.005], [4.436, 4.884, 14.731], [8.492, 1.245, 10.369], [3.403, 7.623, 13.568], [2.937, 4.66, 13.896], [8.197, 8.503, 16.807], [1.847, 6.529, 10.569], [5.999, 1.464, 14.36], [2.934, 0.175, 14.744], [9.772, 2.302, 12.723], [3.978, 1.416, 15.295], [6.791, 3.451, 14.857], [10.422, 1.749, 14.874], [3.136, 2.682, 16.788]]}, "structure_after_r2SCAN": {"cell_angstrom": [10.5, 10.5, 29.0], "elements": "O Si O Si O O O Si Si Si Si O O O O O O O Si O O O O O O O O Si Si O O O Si Si Si Si O O O O O Si O Si Si O O Si O O O Si Si Si O O Si O O O O O O O O O O Si Si O O Si O O O O Hf O Hf O Hf O O O O O O O Hf O O O O Hf O Hf Hf Hf Hf Hf O O O O O O O O Hf Hf O O O O O O O O Hf Hf O O Hf O Hf O O Hf O Hf O Hf O O Hf O Hf O Hf Hf O Hf O O O Al O O O O Tm O O Al Al O O Tm Al O O O Tm Tm", "tags": "11100011011101111000110011011101001011001111000111100000000100000100000112211211111112122112122122112222121111211122211212222222211211212212112211111111111111111111", "positions_angstrom": [[9.245, 7.758, 12.121], [4.234, 2.862, 11.817], [5.553, 4.025, 11.783], [8.991, 2.382, 6.524], [5.299, 9.043, 7.423], [9.316, 6.219, 5.438], [1.17, 8.771, 12.249], [8.788, 1.175, 11.92], [4.609, 7.704, 8.006], [0.778, 5.263, 10.41], [6.852, 3.956, 10.781], [2.154, 0.203, 10.831], [9.418, 9.768, 7.785], [9.74, 10.355, 12.036], [7.151, 5.354, 9.994], [0.239, 4.736, 11.861], [4.095, 5.263, 9.868], [3.86, 3.095, 8.311], [1.38, 1.75, 6.883], [6.755, 5.609, 5.43], [3.054, 3.788, 12.364], [4.294, 7.744, 9.602], [10.026, 8.776, 5.437], [5.055, 3.831, 6.171], [8.156, 3.667, 11.67], [6.489, 2.737, 9.793], [8.08, 2.36, 7.877], [3.537, 6.649, 10.558], [10.21, 8.913, 11.566], [9.928, 7.197, 14.665], [10.437, 7.407, 7.635], [7.566, 0.996, 12.898], [5.292, 5.45, 6.104], [2.692, 6.386, 6.455], [2.818, 1.108, 9.619], [8.342, 5.941, 9.063], [4.073, 6.87, 12.047], [9.854, 5.655, 9.684], [0.071, 2.704, 6.796], [8.96, 0.892, 5.819], [1.707, 4.167, 9.645], [2.065, 10.13, 12.327], [1.642, 0.687, 13.506], [8.787, 7.032, 13.462], [9.948, 10.167, 6.287], [8.339, 5.241, 7.623], [8.464, 3.611, 5.605], [7.459, 1.598, 9.152], [8.502, 5.486, 13.118], [7.348, 7.515, 13.994], [4.791, 1.656, 12.655], [4.161, 2.634, 6.789], [5.199, 0.071, 7.938], [8.218, 5.172, 6.004], [0.951, 0.298, 6.284], [2.693, 2.35, 6.117], [10.4, 7.28, 6.004], [2.547, 5.174, 7.548], [3.906, 0.121, 8.916], [10.352, 8.752, 9.984], [8.208, 7.57, 8.904], [5.4, 6.366, 7.471], [3.919, 6.022, 5.42], [6.625, 0.3, 8.645], [1.715, 1.569, 8.446], [3.579, 2.259, 10.464], [4.995, 1.237, 6.812], [9.597, 8.398, 8.635], [3.162, 4.442, 8.875], [3.12, 7.67, 7.349], [1.366, 6.71, 5.603], [9.481, 4.033, 12.676], [2.32, 6.405, 16.479], [1.727, 9.721, 23.365], [1.728, 6.223, 23.369], [0.164, 2.567, 19.773], [0.076, 4.33, 18.833], [1.726, 2.72, 23.365], [8.152, 0.136, 16.696], [0.298, 6.136, 19.631], [5.205, 1.093, 18.778], [0.024, 5.434, 17.099], [0.414, 8.512, 17.167], [5.321, 6.177, 19.726], [8.43, 1.97, 15.939], [4.132, 4.473, 21.355], [5.83, 2.195, 17.028], [9.382, 4.479, 21.354], [2.878, 7.972, 22.94], [9.94, 0.361, 18.128], [5.094, 7.715, 17.308], [9.386, 7.971, 21.356], [2.99, 6.394, 19.136], [2.875, 0.971, 22.938], [6.653, 0.974, 21.552], [0.739, 5.486, 15.256], [0.292, 9.721, 21.836], [5.543, 6.223, 21.84], [4.352, 7.958, 19.238], [1.374, 7.072, 18.167], [9.379, 0.978, 21.353], [1.407, 4.473, 21.551], [9.419, 9.725, 23.304], [9.417, 2.726, 23.305], [8.667, 3.372, 18.251], [9.42, 6.223, 23.311], [10.016, 4.041, 14.304], [4.522, 4.429, 17.407], [6.444, 8.085, 15.771], [3.908, 4.6, 19.321], [6.657, 4.474, 21.549], [2.168, 6.323, 13.866], [7.324, 0.689, 18.514], [5.289, 9.724, 19.639], [4.129, 0.972, 21.355], [6.98, 6.222, 23.368], [4.17, 9.724, 23.313], [2.08, 3.956, 18.509], [8.997, 1.559, 19.305], [8.124, 0.973, 22.937], [3.367, 0.965, 18.015], [4.17, 6.22, 23.308], [8.129, 7.972, 22.939], [1.412, 7.972, 21.549], [2.875, 4.47, 22.939], [6.976, 2.725, 23.366], [6.66, 7.971, 21.551], [5.539, 2.724, 21.839], [6.978, 9.722, 23.366], [1.636, 10.317, 17.425], [1.304, 1.553, 16.357], [5.54, 9.722, 21.84], [2.476, 8.8, 18.686], [2.446, 9.574, 15.846], [0.29, 2.723, 21.836], [9.712, 10.212, 15.337], [8.127, 4.473, 22.939], [1.404, 0.972, 21.548], [4.311, 6.06, 16.289], [0.292, 6.224, 21.839], [5.182, 2.835, 19.688], [7.159, 3.533, 16.619], [4.134, 7.978, 21.358], [4.166, 2.722, 23.308], [4.718, 7.486, 14.692], [9.816, 8.546, 15.851], [6.532, 5.787, 15.991], [1.982, 3.935, 15.096], [3.335, 9.442, 13.208], [6.469, 10.113, 15.65], [6.298, 5.332, 13.819], [4.391, 4.862, 14.639], [8.529, 1.232, 10.301], [3.422, 7.614, 13.483], [2.913, 4.679, 13.77], [8.233, 8.485, 16.636], [1.877, 6.522, 10.537], [6.053, 1.451, 14.31], [2.968, 0.153, 14.623], [9.828, 2.316, 12.584], [3.994, 1.402, 15.151], [6.784, 3.472, 14.672], [10.422, 1.738, 14.727], [3.14, 2.699, 16.596]]}, "notes_on_the_results": {"known_limit": "Where our DFT code holds a lanthanide's 4f shell in the core, it uses pslibrary's PAW files with an added f projector. That projector was set by agreement with VASP, so a repeat in VASP isn't wholly independent. "}, "run_times": ["melt and quench of 2 cells with the learned potential PET-MAD, 64 runs (164 atoms): 3,037 to 5,929 s each on 4 vCPUs (AMD EPYC, Intel Xeon).", "r²SCAN relaxation in our DFT code, 127 runs (164 atoms): 94 to 840 s each on 16 vCPUs (AMD EPYC, Intel Xeon).", "HSE06 single point in our DFT code, 4 runs (164 atoms): 530 to 1,198 s each on 16 vCPUs (AMD EPYC, Intel Xeon)."]}